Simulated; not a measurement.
{"formula": "YHBr2", "space_group": "R3m", "property": "spin–orbit splittings at the band edges", "method": {"name": "r²SCAN with spin–orbit coupling", "program": "dft", "known_error": "In our tests on 11 semiconductors with no atom heavier than tellurium, r²SCAN's split-off energies were typically 5% under the measured ones (in Carrier and Wei, arXiv:cond-mat/0403409), while its gaps are usually too narrow, and its spin splittings have had only one test against measurement (Sakano et al., arXiv:1205.3005)."}, "notes": ["The bands, and so the gap, were made self-consistent with spin–orbit coupling, with no atom moved.", "Coordinates of k are in the reciprocal axes of the conventional cell.", "The remaining notes are on the crystal's structure and ground state.", "The gap of a halide in r²SCAN+rVV10 is typically 25 to 35% too narrow, by our tests."], "structure": {"cell": {"a": 3.816, "c": 21.022}, "sites": [["Y", "3a", 0, 0, 0], ["H", "3a", 0, 0, 0.3333], ["Br", "3a", 0, 0, 0.5758], ["Br", "3a", 0, 0, 0.7575]], "relaxed_in": "r²SCAN+rVV10", "starting_structure": "a calculated one from the Alexandria database"}, "values": {"r²SCAN_gap_without_the_coupling_eV": 4.02, "r²SCAN_gap_with_the_coupling_eV": 4.0, "valence_top_at": "zone-boundary point k = (0, 0, 1.5)", "conduction_bottom_at": "near k = (0.16, 0.01, 0)", "valence_spin_splitting_meV": 0, "valence_spin_splitting_coefficient_α_eV_Å": "under 0.05", "conduction_spin_splitting_meV": 1}, "ground_state": {"method": "r²SCAN+rVV10", "program": "dft", "energy_above_hull_meV_per_atom": 0, "magnetic_order": "none"}, "notes_on_the_results": {"notes": ["Without the coupling, neither edge is a threefold level that lies clear of the other bands, so no split-off energy is given.", "Spins at the valence edge: the band's two branches lie within 1 meV of each other. Near the zone-boundary point k = (0, 0, 1.5) they have no splitting that is linear in k, or one with a coefficient under 0.05 eV Å.", "Spins at the conduction edge: the band's two branches lie within 1 meV of each other. The edge is a valley away from the k-points at which time reversal makes them meet, so it has no linear coefficient."]}, "run_times": {"this_property": ["r²SCAN single point, 2 runs (4 atoms): 5 s (108 k-points) and 8 s (500 k-points) on 4 vCPUs (Intel Xeon).", "r²SCAN single point with band energies, 2 runs (4 atoms, 108 k-points): 6 s (bands at 15 k-points) and 11 s (bands at 96 k-points) on 4 vCPUs (Intel Xeon).", "r²SCAN+SOC single point with band energies (4 atoms, 108 k-points, with a search for the band edges over many further k-points): 9 s on 16 vCPUs (Intel Xeon).", "Together these used 4.4 vCPU-minutes."]}}